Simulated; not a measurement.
{"formula": "Ba8PdN2", "space_group": "C2/m", "property": "Bader charges", "method": {"name": "r²SCAN+rVV10, with Bader's analysis of the density", "program": "our DFT code", "known_error": "In our tests on over 100 crystals, our DFT code's and VASP's mean charges of an element differed by 0.01 e in the median, and by about 0.3 e at most, in perchlorates, where our DFT code's match a calculation with all the electrons."}, "notes": ["A Bader charge is not an oxidation state: in a salt it's usually smaller, and in an alloy it also counts how the atoms share the space.", "Our own script averages the atoms' charges, and gives any maximum of the density on a bond between two like atoms of a non-metal or metalloid to those atoms.", "The remaining notes are on the crystal's structure and ground state.", "r²SCAN+rVV10 can give a metal moments that are too large, or that the real one lacks, and can choose the wrong order."], "caution": "Some of these results are doubtful; see the notes after them.", "structure": {"cell": {"a": 14.414, "b": 10.537, "c": 7.31, "beta": 89.63}, "sites": [["Ba", "4i", 0.1735, 0, 0.2907], ["Ba", "4i", 0.3605, 0, 0.7289], ["Ba", "8j", 0.1141, 0.1879, 0.7595], ["Pd", "2a", 0, 0, 0], ["N", "4i", 0.1988, 0, 0.6285]], "relaxed_in": "r²SCAN+rVV10", "starting_structure": "a calculated one from the Alexandria database"}, "values": {"mean_charges_e": null}, "ground_state": {"method": "r²SCAN+rVV10", "program": "our DFT code", "energy_above_hull_meV_per_atom": 51, "magnetic_order": "ferromagnetic", "kind_of_order_is_decided_in_this_method": false}, "notes_on_the_results": {"notes": ["A run for this analysis departs from the ground state's: a moment differs by 0.84 μB. So one of the two isn't converged, or they are in different states. For that reason its figures, which follow, don't count as the crystal's values.", "Bader charges, in e, as each element's mean: Ba +0.66, Pd −1.57 and N −1.87.", "The atoms' regions have mean volumes, in Å³, of: Ba 57.3, Pd 45.1 and N 25.6.", "The remaining notes are on the crystal's structure and ground state.", "The magnetic order is undecided, since no order with opposed spins was tried."]}, "run_times": {"this_property": ["Our DFT code, r²SCAN+rVV10 single point with Bader charges (11 atoms, 180 k-points, spin-polarised): 14 min on 16 vCPUs (AMD EPYC)."]}}